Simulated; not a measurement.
{"material": "YNi on 4H-SiC(0001)", "family": "contacts to silicon carbide", "design": {"semiconductor": "4H-SiC", "face": "(0001)", "contact": "YNi"}, "name": "YNi on 4H-SiC(0001)", "semiconductor": "4H-SiC", "semiconductor_face": "(0001)", "contact": "YNi", "contact_structure": "relaxed from COD 2106095", "contact_space_group": "Pnma", "spin": "none, so any magnetic order is left out", "terminating_element": null, "segregated_element": null, "method": "Periodic cells of alternating semiconductor and contact, each with two interfaces and its own orientation of the contact, which takes the strain. The learned potential PET-MAD chose each cell's endings and arrangement. Our DFT code then relaxed all but the semiconductor's middle in r²SCAN (PAW, 480 eV). A barrier joins r²SCAN's Fermi level to the bulk's HSE06 band edges through the electrostatic potential in that middle, with spin–orbit coupling in the valence edge. It is the named face's, and the interface energy is the mean of that face's and the opposite one's. The interface energy is against the bulk semiconductor and the strained contact, whose strain energy is the learned potential's, at the chemical potentials given, and against the pure element for any added atoms. A relaxation has settled once its forces are under 0.12 eV/Å and the next step promises under 0.03 eV, or once they are under 0.35 eV/Å and two steps have gained under 0.03 eV.", "check_against_measurements": {"summary": "This method failed its comparison with measurements on such contacts. Against 8 published barriers of cleanly laid or reacted contacts on bare 6H-SiC, it was 0.39 eV off (root mean square), and 0.18 eV too high on average. Seven more, on oxygen-covered 3C-SiC, were 0.71 eV too low. Over all 15, the difference between two contacts was 0.51 eV off, which is worse than the 0.41 eV of predicting none, and had the right sign in only 12 of 23 pairs that differ by 0.2 eV or more. Most compounds, and interface energies, are unchecked. The calculated gaps are 0.11 to 0.14 eV under the measured ones in Hara's thesis (Kyoto University). So these values are this method's, and aren't known to be a real contact's.", "properties": {}}, "notes": ["on this polar face the barrier is rough, as the potential's slope in the semiconductor's middle is followed in a straight line to the face", "every interface is clean and at 0 K; the search lets the outer 3 to 4 Å of each crystal mix, which for a reactive metal can take up most or all of the contact, as that may be only 11 Å thick", "the search is short and can miss the lowest arrangement, and the barriers have no image lowering or band bending", "the k-mesh is shifted to leave out the zone's centre, so states at a band's very edge aren't sampled; a negative barrier means that the Fermi level lies in the band, and its size is rough", "VASP supplied the band edges' small steps from the k-mesh to the true extrema, and the spin–orbit shift", "the search could add or remove outer atoms, so the element that meets the contact needn't be the one that usually ends this face"], "electron_barrier_eV": 1.09, "hole_barrier_eV": 2.05, "hse06_band_gap_eV": 3.14, "interface_energy_J_per_m2": 1.07, "values_are": "means over the cells", "cells_without_a_result": 0, "barrier_standard_error_eV": 0.19, "barrier_standard_error_is": "from the 0.27 eV by which such a contact's cells usually scatter", "chemical_potentials_against_the_elements_eV": {"Si": -0.36, "C": -0.36, "Y": -0.39, "Ni": -0.39}, "cells": [{"contact_face": "(100)", "contact_strains_percent": [0.7, -2.9], "area_angstrom2": 65.5, "formula": "C72Ni21Si73Y24", "electron_barrier_eV": 1.09, "hole_barrier_eV": 2.05, "interface_energy_J_per_m2": 0.94, "rough_electron_barrier_at_the_opposite_face_eV": 1.71, "k_mesh": [6, 2, 1], "largest_force_eV_per_angstrom": 0.104, "relaxation_settled": true, "thickest_mixed_layer_angstrom": 0.8, "contact_atoms": 45, "contact_atoms_over_3.6_angstrom_from_the_semiconductors": 30, "structure_from_the_learned_potential": {"lattice_angstrom": [[-4.614, 2.664, 0.0], [-6.152, -10.655, 0.0], [-0.295, -0.873, 36.782]], "species": ["Ni", "Ni", "Ni", "Ni", "Ni", "Ni", "Y", "Y", "Y", "Y", "Y", "Y", "C", "C", "C", "C", "C", "C", "C", "C", "Si", "Si", "Si", "Si", "Si", "Si", "Si", "Si", "C", "C", "C", "C", "C", "C", "C", "C", "Si", "Si", "Si", "Si", "Si", "Si", "Si", "Si", "C", "C", "C", "C", "C", "C", "C", "C", "Si", "Si", "Si", "Si", "Si", "Si", "Si", "Si", "C", "C", "C", "C", "C", "C", "C", "C", "Si", "Si", "Si", "Si", "Si", "Si", "Si", "Si", "C", "C", "C", "C", "C", "C", "C", "C", "Si", "Si", "Si", "Si", "Si", "Si", "Si", "Si", "C", "C", "C", "C", "C", "C", "C", "C", "Si", "Si", "Si", "Si", "Si", "Si", "Si", "Si", "C", "C", "C", "C", "C", "C", "C", "C", "Si", "Si", "Si", "Si", "Si", "Si", "Si", "Si", "C", "C", "C", "C", "C", "C", "C", "C", "Si", "Si", "Si", "Si", "Si", "Si", "Si", "Si", "C", "C", "C", "C", "C", "C", "C", "C", "Si", "Si", "Si", "Si", "Si", "Si", "Si", "Si", "Ni", "Ni", "Ni", "Si", "Y", "Y", "Y", "Y", "Y", "Y", "Ni", "Ni", "Ni", "Ni", "Ni", "Ni", "Y", "Y", "Y", "Y", "Y", "Y", "Ni", "Ni", "Ni", "Ni", "Ni", "Ni", "Y", "Y", "Y", "Y", "Y", "Y"], "cartesian_positions_angstrom": [[-2.999, -4.132, -14.447], [-0.994, -0.67, -14.454], [-5.065, -7.728, -14.355], [-5.398, -0.437, -14.131], [-7.413, -3.948, -14.046], [-9.507, -7.593, -14.039], [-2.99, -1.824, -12.658], [-7.033, -9.12, -12.609], [-4.842, -5.322, -12.604], [-8.118, -5.96, -12.288], [-4.351, 1.122, -12.175], [-6.223, -2.12, -12.177], [-1.56, -2.654, -10.525], [-4.631, -2.686, -10.463], [-3.068, 0.02, -10.462], [-6.163, -5.376, -10.406], [-7.655, -7.964, -10.405], [-3.118, -5.354, -10.415], [-6.152, -10.612, -10.412], [-9.197, -5.349, -10.311], [-4.621, -0.886, -9.834], [-3.113, -3.559, -9.817], [-1.553, -0.858, -9.816], [-6.18, -3.622, -9.77], [-9.182, -8.825, -9.769], [-4.618, -6.253, -9.745], [-6.123, -8.864, -9.744], [-7.647, -6.245, -9.647], [-4.621, -0.887, -7.929], [-3.076, -3.548, -7.911], [-1.543, -0.893, -7.91], [-6.152, -3.554, -7.883], [-3.077, 1.773, -7.882], [-4.614, -6.216, -7.846], [-6.154, -8.882, -7.846], [-7.681, -6.223, -7.794], [-3.08, -1.776, -7.276], [-6.155, -1.772, -7.273], [-4.621, 0.884, -7.273], [-4.609, -4.437, -7.248], [-1.54, 0.879, -7.248], [-7.688, -4.433, -7.218], [-9.234, -7.112, -7.218], [-6.138, -7.114, -7.202], [-4.618, 0.886, -5.369], [-7.693, -9.772, -5.352], [-9.228, -7.11, -5.334], [-6.145, -7.108, -5.323], [-7.685, -4.436, -5.334], [-4.611, -4.435, -5.352], [-6.152, -1.772, -5.369], [-3.081, -1.774, -5.371], [-3.08, 1.768, -4.726], [-6.154, -8.886, -4.718], [-7.688, -6.217, -4.718], [-4.61, -6.211, -4.718], [-6.148, -3.546, -4.726], [-3.074, -3.548, -4.733], [-4.616, -0.888, -4.735], [-1.542, -0.892, -4.733], [-3.076, 1.776, -2.836], [-6.152, -8.879, -2.836], [-7.69, -6.215, -2.836], [-4.614, -6.215, -2.836], [-6.152, -3.552, -2.836], [-3.076, -3.552, -2.836], [-4.614, -0.888, -2.836], [-1.538, -0.888, -2.836], [-7.69, -7.991, -2.205], [-4.614, -7.991, -2.205], [-6.152, -5.327, -2.205], [-7.69, -2.664, -2.205], [-4.614, -2.664, -2.205], [-6.152, 0.0, -2.205], [-3.076, 0.0, -2.205], [0.0, 0.0, -2.205], [-7.69, -7.991, -0.312], [-4.614, -7.991, -0.312], [-6.152, -5.327, -0.312], [-7.69, -2.664, -0.312], [-4.614, -2.664, -0.312], [-6.152, 0.0, -0.312], [-3.076, 0.0, -0.312], [0.0, 0.0, -0.312], [-3.076, 1.776, 0.312], [-6.152, -8.879, 0.312], [-7.69, -6.215, 0.312], [-4.614, -6.215, 0.312], [-6.152, -3.552, 0.312], [-3.076, -3.552, 0.312], [-4.614, -0.888, 0.312], [-1.538, -0.888, 0.312], [-3.076, 1.776, 2.199], [-6.152, -8.879, 2.199], [-7.69, -6.215, 2.199], [-4.614, -6.215, 2.199], [-6.152, -3.552, 2.199], [-3.076, -3.552, 2.199], [-4.614, -0.888, 2.199], [-1.538, -0.888, 2.199], [-4.614, 0.888, 2.83], [-7.69, -9.767, 2.83], [-9.227, -7.103, 2.83], [-6.152, -7.103, 2.83], [-7.69, -4.44, 2.83], [-4.614, -4.44, 2.83], [-6.152, -1.776, 2.83], [-3.076, -1.776, 2.83], [-4.617, 0.892, 4.737], [-7.692, -9.767, 4.743], [-9.229, -7.106, 4.73], [-6.153, -7.108, 4.728], [-7.687, -4.44, 4.719], [-4.605, -4.44, 4.722], [-6.147, -1.77, 4.725], [-3.075, -1.767, 4.737], [-3.083, 1.775, 5.362], [-6.15, -8.885, 5.357], [-7.693, -6.215, 5.338], [-4.613, -6.22, 5.331], [-6.145, -3.551, 5.32], [-3.069, -3.543, 5.342], [-4.614, -0.88, 5.358], [-1.537, -0.885, 5.372], [-6.144, -3.552, 7.199], [-4.614, -6.218, 7.222], [-7.693, -6.211, 7.229], [-3.069, -3.54, 7.239], [-3.086, 1.774, 7.265], [-4.616, -0.878, 7.263], [-6.147, -8.886, 7.264], [-1.535, -0.885, 7.291], [-7.677, -2.667, 7.804], [-6.154, -5.318, 7.825], [-7.693, -7.99, 7.851], [-4.622, -2.662, 7.846], [-9.224, -5.323, 7.864], [-3.076, 0.002, 7.907], [-6.15, 0.003, 7.909], [-4.613, 2.662, 7.93], [-7.678, -2.672, 9.681], [-7.695, -7.985, 9.712], [-6.162, -5.304, 9.707], [-4.644, -2.673, 9.723], [-9.217, -5.298, 9.812], [-3.068, -0.003, 9.826], [-6.156, -0.017, 9.867], [-4.612, 2.665, 9.888], [-4.603, -6.146, 10.298], [-3.13, -3.599, 10.306], [-7.682, -6.223, 10.367], [-6.164, -8.83, 10.417], [-6.195, -3.542, 10.417], [-9.189, -8.887, 10.46], [-4.585, -0.906, 10.448], [-1.561, -0.894, 10.546], [-7.67, -7.933, 11.909], [-4.539, -2.655, 11.889], [-6.15, -5.45, 11.904], [-3.985, -4.827, 12.609], [-4.417, -7.617, 12.828], [-1.795, -3.032, 12.843], [-6.113, -10.473, 12.913], [-3.265, -0.148, 13.715], [-6.0, -3.593, 14.102], [-7.444, -7.358, 14.42], [-3.512, -4.997, 14.902], [-1.029, -1.497, 14.954], [-5.249, -8.799, 15.248], [-7.866, -4.857, 15.684], [-9.737, -8.504, 15.607], [-5.677, -1.198, 15.509], [-5.374, -6.144, 16.744], [-7.464, -9.873, 16.71], [-3.353, -2.62, 16.458], [-6.699, -3.024, 17.579], [-8.71, -6.676, 17.767], [-4.622, 0.396, 17.632], [-4.417, -4.362, 18.696], [-6.441, -7.989, 18.76], [-2.358, -0.911, 18.704], [-6.573, -5.493, 19.246], [-8.632, -9.116, 19.243], [-4.521, -1.986, 19.139], [-4.299, -6.82, 20.28], [-6.356, -10.414, 20.292], [-2.255, -3.299, 20.198], [-5.545, -3.748, 21.267], [-7.582, -7.316, 21.287], [-3.501, -0.217, 21.267]]}, "structure_relaxed_in_r2scan": {"lattice_angstrom": [[-4.614, 2.664, 0.0], [-6.152, -10.655, 0.0], [-0.336, -0.847, 36.793]], "species": ["Ni", "Ni", "Ni", "Ni", "Ni", "Ni", "Y", "Y", "Y", "Y", "Y", "Y", "C", "C", "C", "C", "C", "C", "C", "C", "Si", "Si", "Si", "Si", "Si", "Si", "Si", "Si", "C", "C", "C", "C", "C", "C", "C", "C", "Si", "Si", "Si", "Si", "Si", "Si", "Si", "Si", "C", "C", "C", "C", "C", "C", "C", "C", "Si", "Si", "Si", "Si", "Si", "Si", "Si", "Si", "C", "C", "C", "C", "C", "C", "C", "C", "Si", "Si", "Si", "Si", "Si", "Si", "Si", "Si", "C", "C", "C", "C", "C", "C", "C", "C", "Si", "Si", "Si", "Si", "Si", "Si", "Si", "Si", "C", "C", "C", "C", "C", "C", "C", "C", "Si", "Si", "Si", "Si", "Si", "Si", "Si", "Si", "C", "C", "C", "C", "C", "C", "C", "C", "Si", "Si", "Si", "Si", "Si", "Si", "Si", "Si", "C", "C", "C", "C", "C", "C", "C", "C", "Si", "Si", "Si", "Si", "Si", "Si", "Si", "Si", "C", "C", "C", "C", "C", "C", "C", "C", "Si", "Si", "Si", "Si", "Si", "Si", "Si", "Si", "Ni", "Ni", "Ni", "Si", "Y", "Y", "Y", "Y", "Y", "Y", "Ni", "Ni", "Ni", "Ni", "Ni", "Ni", "Y", "Y", "Y", "Y", "Y", "Y", "Ni", "Ni", "Ni", "Ni", "Ni", "Ni", "Y", "Y", "Y", "Y", "Y", "Y"], "cartesian_positions_angstrom": [[-2.958, -4.157, -14.494], [-0.954, -0.69, -14.485], [-4.989, -7.767, -14.408], [-5.42, -0.421, -14.138], [-7.396, -3.95, -14.071], [-9.5, -7.598, -14.068], [-2.962, -1.838, -12.665], [-6.975, -9.11, -12.627], [-4.824, -5.376, -12.628], [-8.087, -5.981, -12.276], [-4.331, 1.12, -12.151], [-6.211, -2.13, -12.147], [-1.551, -2.658, -10.521], [-4.622, -2.676, -10.456], [-3.071, 0.011, -10.455], [-6.172, -5.368, -10.415], [-7.666, -7.956, -10.415], [-3.12, -5.342, -10.41], [-6.162, -10.612, -10.41], [-9.212, -5.339, -10.319], [-4.617, -0.887, -9.815], [-3.11, -3.554, -9.811], [-1.553, -0.859, -9.812], [-6.181, -3.623, -9.77], [-9.181, -8.821, -9.77], [-4.63, -6.245, -9.753], [-6.135, -8.853, -9.752], [-7.656, -6.237, -9.653], [-4.624, -0.883, -7.906], [-3.079, -3.545, -7.9], [-1.546, -0.891, -7.9], [-6.157, -3.552, -7.876], [-3.079, 1.778, -7.876], [-4.62, -6.212, -7.849], [-6.158, -8.877, -7.848], [-7.687, -6.218, -7.801], [-3.082, -1.774, -7.27], [-6.159, -1.771, -7.268], [-4.623, 0.89, -7.268], [-4.614, -4.436, -7.25], [-1.542, 0.884, -7.25], [-7.695, -4.43, -7.225], [-9.24, -7.105, -7.225], [-6.144, -7.109, -7.211], [-4.62, 0.888, -5.36], [-7.695, -9.77, -5.348], [-9.231, -7.108, -5.334], [-6.149, -7.106, -5.324], [-7.688, -4.435, -5.334], [-4.614, -4.434, -5.348], [-6.155, -1.772, -5.361], [-3.082, -1.773, -5.362], [-3.081, 1.771, -4.728], [-6.155, -8.883, -4.722], [-7.69, -6.216, -4.722], [-4.613, -6.211, -4.722], [-6.15, -3.546, -4.728], [-3.078, -3.547, -4.734], [-4.618, -0.886, -4.736], [-1.543, -0.89, -4.734], [-3.076, 1.776, -2.836], [-6.152, -8.879, -2.836], [-7.69, -6.215, -2.836], [-4.614, -6.215, -2.836], [-6.152, -3.552, -2.836], [-3.076, -3.552, -2.836], [-4.614, -0.888, -2.836], [-1.538, -0.888, -2.836], [-7.69, -7.991, -2.205], [-4.614, -7.991, -2.205], [-6.152, -5.327, -2.205], [-7.69, -2.664, -2.205], [-4.614, -2.664, -2.205], [-6.152, 0.0, -2.205], [-3.076, 0.0, -2.205], [0.0, 0.0, -2.205], [-7.69, -7.991, -0.312], [-4.614, -7.991, -0.312], [-6.152, -5.327, -0.312], [-7.69, -2.664, -0.312], [-4.614, -2.664, -0.312], [-6.152, 0.0, -0.312], [-3.076, 0.0, -0.312], [0.0, 0.0, -0.312], [-3.076, 1.776, 0.312], [-6.152, -8.879, 0.312], [-7.69, -6.215, 0.312], [-4.614, -6.215, 0.312], [-6.152, -3.552, 0.312], [-3.076, -3.552, 0.312], [-4.614, -0.888, 0.312], [-1.538, -0.888, 0.312], [-3.076, 1.776, 2.199], [-6.152, -8.879, 2.199], [-7.69, -6.215, 2.199], [-4.614, -6.215, 2.199], [-6.152, -3.552, 2.199], [-3.076, -3.552, 2.199], [-4.614, -0.888, 2.199], [-1.538, -0.888, 2.199], [-4.614, 0.888, 2.83], [-7.69, -9.767, 2.83], [-9.227, -7.103, 2.83], [-6.152, -7.103, 2.83], [-7.69, -4.44, 2.83], [-4.614, -4.44, 2.83], [-6.152, -1.776, 2.83], [-3.076, -1.776, 2.83], [-4.617, 0.892, 4.731], [-7.692, -9.767, 4.741], [-9.23, -7.105, 4.727], [-6.155, -7.108, 4.727], [-7.689, -4.44, 4.716], [-4.607, -4.438, 4.72], [-6.149, -1.77, 4.722], [-3.075, -1.767, 4.733], [-3.084, 1.776, 5.362], [-6.15, -8.886, 5.36], [-7.694, -6.215, 5.34], [-4.615, -6.218, 5.332], [-6.148, -3.549, 5.325], [-3.07, -3.542, 5.346], [-4.615, -0.88, 5.359], [-1.535, -0.887, 5.373], [-6.148, -3.546, 7.199], [-4.617, -6.215, 7.216], [-7.694, -6.212, 7.228], [-3.071, -3.539, 7.236], [-3.086, 1.776, 7.257], [-4.615, -0.878, 7.255], [-6.148, -8.886, 7.264], [-1.531, -0.889, 7.284], [-7.684, -2.662, 7.816], [-6.155, -5.313, 7.827], [-7.696, -7.992, 7.856], [-4.624, -2.658, 7.852], [-9.224, -5.319, 7.868], [-3.072, 0.001, 7.905], [-6.148, -0.0, 7.918], [-4.613, 2.66, 7.94], [-7.69, -2.662, 9.689], [-7.695, -7.991, 9.711], [-6.162, -5.297, 9.698], [-4.643, -2.656, 9.72], [-9.215, -5.299, 9.804], [-3.066, 0.004, 9.79], [-6.156, -0.01, 9.863], [-4.614, 2.663, 9.888], [-4.611, -6.148, 10.301], [-3.127, -3.582, 10.308], [-7.675, -6.223, 10.362], [-6.157, -8.833, 10.422], [-6.203, -3.528, 10.44], [-9.198, -8.903, 10.472], [-4.57, -0.88, 10.468], [-1.584, -0.887, 10.571], [-7.675, -7.93, 11.899], [-4.553, -2.695, 11.875], [-6.117, -5.416, 11.88], [-3.967, -4.817, 12.682], [-4.377, -7.601, 12.818], [-1.769, -3.03, 12.804], [-6.096, -10.491, 12.892], [-3.253, -0.188, 13.705], [-6.051, -3.567, 14.097], [-7.42, -7.389, 14.387], [-3.541, -4.995, 14.912], [-0.993, -1.54, 14.951], [-5.217, -8.841, 15.208], [-7.866, -4.875, 15.695], [-9.712, -8.528, 15.571], [-5.7, -1.208, 15.523], [-5.39, -6.143, 16.737], [-7.465, -9.882, 16.678], [-3.379, -2.629, 16.444], [-6.722, -3.02, 17.598], [-8.706, -6.685, 17.765], [-4.631, 0.392, 17.626], [-4.453, -4.352, 18.695], [-6.447, -7.991, 18.73], [-2.38, -0.9, 18.675], [-6.554, -5.509, 19.257], [-8.616, -9.14, 19.246], [-4.514, -1.99, 19.145], [-4.286, -6.828, 20.266], [-6.351, -10.433, 20.265], [-2.258, -3.294, 20.183], [-5.543, -3.743, 21.299], [-7.57, -7.328, 21.293], [-3.502, -0.219, 21.293]]}}, {"contact_face": "(001)", "contact_strains_percent": [-0.1, -2.0], "area_angstrom2": 57.4, "formula": "C56Ni18Si64Y17", "electron_barrier_eV": 1.08, "hole_barrier_eV": 2.05, "interface_energy_J_per_m2": 1.19, "rough_electron_barrier_at_the_opposite_face_eV": 2.19, "k_mesh": [4, 4, 1], "largest_force_eV_per_angstrom": 0.09, "relaxation_settled": true, "thickest_mixed_layer_angstrom": 1.1, "contact_atoms": 35, "contact_atoms_over_3.6_angstrom_from_the_semiconductors": 18, "structure_from_the_learned_potential": {"lattice_angstrom": [[-1.538, 7.991, 0.0], [-6.152, -5.327, 0.0], [0.801, 1.206, 34.746]], "species": ["Ni", "Y", "Ni", "Y", "Y", "Y", "Ni", "Ni", "Ni", "Ni", "Si", "Y", "Si", "Ni", "Si", "Si", "Si", "Si", "C", "C", "C", "C", "C", "C", "C", "Si", "Si", "Si", "Si", "Si", "Si", "Si", "C", "C", "C", "C", "C", "C", "C", "Si", "Si", "Si", "Si", "Si", "Si", "Si", "C", "C", "C", "C", "C", "C", "C", "Si", "Si", "Si", "Si", "Si", "Si", "Si", "C", "C", "C", "C", "C", "C", "C", "Si", "Si", "Si", "Si", "Si", "Si", "Si", "C", "C", "C", "C", "C", "C", "C", "Si", "Si", "Si", "Si", "Si", "Si", "Si", "C", "C", "C", "C", "C", "C", "C", "Si", "Si", "Si", "Si", "Si", "Si", "Si", "C", "C", "C", "C", "C", "C", "C", "Si", "Si", "Si", "Si", "Si", "Si", "Si", "C", "C", "C", "C", "C", "C", "C", "Si", "Si", "Si", "Si", "Si", "Si", "Si", "Ni", "Ni", "Si", "Y", "Si", "Y", "Y", "Y", "Ni", "Y", "Y", "Ni", "Ni", "Y", "Y", "Ni", "Ni", "Ni", "Ni", "Y", "Y", "Y", "Y", "Ni", "Ni"], "cartesian_positions_angstrom": [[-1.669, 1.634, -13.772], [-3.188, -0.825, -13.71], [-2.361, 5.615, -13.69], [-3.92, 3.316, -13.452], [-6.727, -1.467, -12.295], [-0.098, -0.046, -12.084], [-4.817, 0.587, -11.911], [-4.406, -2.892, -11.434], [-3.114, 5.128, -11.114], [-5.257, 2.809, -11.116], [-3.202, -1.061, -10.93], [-2.866, 1.761, -10.278], [-6.024, -3.094, -9.838], [-5.158, -0.815, -9.834], [-6.131, 1.314, -9.73], [-4.671, 4.418, -9.731], [-1.169, -1.036, -9.676], [-1.407, 4.544, -9.656], [-6.145, -3.525, -7.937], [-3.07, 1.776, -7.87], [-4.627, 4.438, -7.878], [-6.154, 1.746, -7.861], [-4.634, -0.88, -7.878], [-1.504, -0.904, -7.84], [-1.568, 4.436, -7.789], [-4.579, 0.874, -7.272], [-1.545, 0.913, -7.286], [-3.107, -1.752, -7.287], [-6.174, 3.537, -7.29], [-6.13, -1.756, -7.234], [-3.09, 3.51, -7.24], [-1.525, 6.204, -7.173], [-1.527, 0.888, -5.368], [-3.086, 3.555, -5.342], [-6.156, -1.785, -5.336], [-1.534, 6.214, -5.31], [-3.076, -1.773, -5.369], [-4.613, 0.887, -5.347], [-6.157, 3.549, -5.378], [-6.151, -3.556, -4.729], [-1.542, 4.431, -4.718], [-4.616, -0.886, -4.733], [-6.141, 1.775, -4.724], [-1.542, -0.885, -4.728], [-3.077, 1.772, -4.737], [-4.62, 4.444, -4.735], [-6.152, -3.552, -2.836], [-1.538, 4.44, -2.836], [-4.614, -0.888, -2.836], [-6.152, 1.776, -2.836], [-1.538, -0.888, -2.836], [-3.076, 1.776, -2.836], [-4.614, 4.44, -2.836], [-4.614, -2.664, -2.205], [-6.152, 0.0, -2.205], [-3.076, 0.0, -2.205], [-4.614, 2.664, -2.205], [0.0, 0.0, -2.205], [-1.538, 2.664, -2.205], [-3.076, 5.327, -2.205], [-4.614, -2.664, -0.312], [-6.152, 0.0, -0.312], [-3.076, 0.0, -0.312], [-4.614, 2.664, -0.312], [0.0, 0.0, -0.312], [-1.538, 2.664, -0.312], [-3.076, 5.327, -0.312], [-6.152, -3.552, 0.312], [-1.538, 4.44, 0.312], [-4.614, -0.888, 0.312], [-6.152, 1.776, 0.312], [-1.538, -0.888, 0.312], [-3.076, 1.776, 0.312], [-4.614, 4.44, 0.312], [-6.152, -3.552, 2.199], [-1.538, 4.44, 2.199], [-4.614, -0.888, 2.199], [-6.152, 1.776, 2.199], [-1.538, -0.888, 2.199], [-3.076, 1.776, 2.199], [-4.614, 4.44, 2.199], [-1.538, 0.888, 2.83], [-3.076, 3.552, 2.83], [-6.152, -1.776, 2.83], [-1.538, 6.215, 2.83], [-3.076, -1.776, 2.83], [-4.614, 0.888, 2.83], [-6.152, 3.552, 2.83], [-1.538, 0.89, 4.73], [-3.074, 3.554, 4.73], [-6.153, -1.775, 4.729], [-1.536, 6.213, 4.73], [-3.076, -1.777, 4.724], [-4.609, 0.892, 4.727], [-6.154, 3.555, 4.731], [-6.156, -3.548, 5.356], [-1.537, 4.436, 5.357], [-4.614, -0.886, 5.339], [-6.149, 1.776, 5.343], [-1.54, -0.889, 5.34], [-3.073, 1.782, 5.354], [-4.612, 4.44, 5.348], [-4.614, -0.887, 7.225], [-1.545, -0.888, 7.227], [-6.148, 1.773, 7.231], [-4.607, 4.439, 7.241], [-3.074, 1.788, 7.257], [-6.155, -3.546, 7.262], [-1.532, 4.435, 7.264], [-3.085, 0.005, 7.843], [-7.689, 2.65, 7.846], [-4.599, -2.658, 7.859], [-6.141, 0.004, 7.868], [-3.072, 5.334, 7.868], [-4.624, 2.666, 7.88], [-1.541, 2.664, 7.915], [-1.544, 7.964, 9.727], [-3.112, 0.013, 9.726], [-6.128, 0.001, 9.747], [-4.57, -2.672, 9.754], [-4.639, 2.671, 9.784], [-3.063, 5.356, 9.777], [-1.537, 2.656, 9.9], [-1.587, -0.826, 10.356], [-6.068, -3.602, 10.35], [-4.599, -0.926, 10.409], [-1.518, 4.495, 10.411], [-4.573, 4.437, 10.42], [-3.149, 1.756, 10.435], [-6.172, 1.79, 10.48], [-6.093, -0.107, 11.899], [-3.191, 0.074, 11.995], [-5.199, -4.196, 12.525], [-1.615, 2.636, 12.786], [-4.33, 4.29, 12.778], [-2.292, 6.485, 13.018], [-5.176, 1.702, 13.778], [-4.631, -1.713, 13.934], [-6.149, -4.426, 14.473], [-3.278, 4.378, 15.622], [-2.413, 0.431, 15.64], [-0.892, 2.803, 15.645], [-1.645, 6.796, 15.694], [-5.033, -4.216, 16.907], [-5.898, -0.208, 16.901], [-3.559, -1.807, 16.915], [-4.294, 2.106, 16.935], [-4.199, 4.254, 18.399], [-3.47, 0.23, 18.358], [-2.616, 6.582, 18.382], [-1.866, 2.654, 18.385], [-4.548, -2.094, 19.684], [-5.266, 2.016, 19.758], [-6.078, -4.422, 19.745], [-6.84, -0.388, 19.712]]}, "structure_relaxed_in_r2scan": {"lattice_angstrom": [[-1.538, 7.991, 0.0], [-6.152, -5.327, 0.0], [0.849, 1.234, 34.762]], "species": ["Ni", "Y", "Ni", "Y", "Y", "Y", "Ni", "Ni", "Ni", "Ni", "Si", "Y", "Si", "Ni", "Si", "Si", "Si", "Si", "C", "C", "C", "C", "C", "C", "C", "Si", "Si", "Si", "Si", "Si", "Si", "Si", "C", "C", "C", "C", "C", "C", "C", "Si", "Si", "Si", "Si", "Si", "Si", "Si", "C", "C", "C", "C", "C", "C", "C", "Si", "Si", "Si", "Si", "Si", "Si", "Si", "C", "C", "C", "C", "C", "C", "C", "Si", "Si", "Si", "Si", "Si", "Si", "Si", "C", "C", "C", "C", "C", "C", "C", "Si", "Si", "Si", "Si", "Si", "Si", "Si", "C", "C", "C", "C", "C", "C", "C", "Si", "Si", "Si", "Si", "Si", "Si", "Si", "C", "C", "C", "C", "C", "C", "C", "Si", "Si", "Si", "Si", "Si", "Si", "Si", "C", "C", "C", "C", "C", "C", "C", "Si", "Si", "Si", "Si", "Si", "Si", "Si", "Ni", "Ni", "Si", "Y", "Si", "Y", "Y", "Y", "Ni", "Y", "Y", "Ni", "Ni", "Y", "Y", "Ni", "Ni", "Ni", "Ni", "Y", "Y", "Y", "Y", "Ni", "Ni"], "cartesian_positions_angstrom": [[-1.681, 1.631, -13.792], [-3.225, -0.858, -13.697], [-2.382, 5.595, -13.698], [-3.948, 3.316, -13.414], [-6.726, -1.499, -12.262], [-0.112, -0.03, -12.088], [-4.833, 0.568, -11.957], [-4.415, -2.916, -11.423], [-3.125, 5.163, -11.124], [-5.284, 2.775, -11.097], [-3.202, -1.095, -10.912], [-2.888, 1.737, -10.262], [-6.055, -3.136, -9.839], [-5.141, -0.777, -9.851], [-6.159, 1.326, -9.691], [-4.667, 4.402, -9.737], [-1.121, -1.014, -9.67], [-1.402, 4.556, -9.658], [-6.134, -3.518, -7.939], [-3.068, 1.777, -7.868], [-4.62, 4.441, -7.892], [-6.149, 1.749, -7.839], [-4.63, -0.872, -7.866], [-1.494, -0.901, -7.849], [-1.555, 4.438, -7.799], [-4.576, 0.879, -7.257], [-1.539, 0.917, -7.289], [-3.099, -1.749, -7.291], [-6.166, 3.544, -7.282], [-6.124, -1.758, -7.232], [-3.081, 3.514, -7.246], [-1.521, 6.203, -7.16], [-1.526, 0.889, -5.367], [-3.084, 3.557, -5.345], [-6.155, -1.78, -5.335], [-1.532, 6.213, -5.302], [-3.074, -1.771, -5.371], [-4.611, 0.889, -5.34], [-6.154, 3.553, -5.371], [-6.151, -3.554, -4.731], [-1.541, 4.431, -4.718], [-4.612, -0.884, -4.733], [-6.138, 1.779, -4.724], [-1.54, -0.882, -4.73], [-3.074, 1.775, -4.736], [-4.616, 4.446, -4.738], [-6.152, -3.552, -2.836], [-1.538, 4.44, -2.836], [-4.614, -0.888, -2.836], [-6.152, 1.776, -2.836], [-1.538, -0.888, -2.836], [-3.076, 1.776, -2.836], [-4.614, 4.44, -2.836], [-4.614, -2.664, -2.205], [-6.152, 0.0, -2.205], [-3.076, 0.0, -2.205], [-4.614, 2.664, -2.205], [0.0, 0.0, -2.205], [-1.538, 2.664, -2.205], [-3.076, 5.327, -2.205], [-4.614, -2.664, -0.312], [-6.152, 0.0, -0.312], [-3.076, 0.0, -0.312], [-4.614, 2.664, -0.312], [0.0, 0.0, -0.312], [-1.538, 2.664, -0.312], [-3.076, 5.327, -0.312], [-6.152, -3.552, 0.312], [-1.538, 4.44, 0.312], [-4.614, -0.888, 0.312], [-6.152, 1.776, 0.312], [-1.538, -0.888, 0.312], [-3.076, 1.776, 0.312], [-4.614, 4.44, 0.312], [-6.152, -3.552, 2.199], [-1.538, 4.44, 2.199], [-4.614, -0.888, 2.199], [-6.152, 1.776, 2.199], [-1.538, -0.888, 2.199], [-3.076, 1.776, 2.199], [-4.614, 4.44, 2.199], [-1.538, 0.888, 2.83], [-3.076, 3.552, 2.83], [-6.152, -1.776, 2.83], [-1.538, 6.215, 2.83], [-3.076, -1.776, 2.83], [-4.614, 0.888, 2.83], [-6.152, 3.552, 2.83], [-1.537, 0.889, 4.732], [-3.074, 3.552, 4.729], [-6.153, -1.777, 4.728], [-1.536, 6.212, 4.732], [-3.074, -1.778, 4.723], [-4.609, 0.89, 4.729], [-6.153, 3.554, 4.734], [-6.156, -3.549, 5.356], [-1.537, 4.434, 5.353], [-4.612, -0.89, 5.335], [-6.149, 1.776, 5.344], [-1.538, -0.89, 5.341], [-3.071, 1.781, 5.353], [-4.609, 4.439, 5.347], [-4.61, -0.892, 7.217], [-1.542, -0.888, 7.232], [-6.149, 1.772, 7.231], [-4.602, 4.437, 7.24], [-3.073, 1.784, 7.258], [-6.153, -3.551, 7.266], [-1.532, 4.43, 7.258], [-3.087, 0.001, 7.842], [-7.687, 2.647, 7.86], [-4.595, -2.664, 7.858], [-6.137, -0.002, 7.853], [-3.065, 5.333, 7.868], [-4.624, 2.663, 7.881], [-1.538, 2.661, 7.912], [-1.543, 7.964, 9.75], [-3.113, 0.002, 9.723], [-6.122, -0.01, 9.717], [-4.568, -2.684, 9.746], [-4.635, 2.668, 9.782], [-3.052, 5.349, 9.779], [-1.535, 2.654, 9.905], [-1.593, -0.833, 10.368], [-6.067, -3.6, 10.375], [-4.611, -0.943, 10.397], [-1.498, 4.493, 10.406], [-4.564, 4.437, 10.412], [-3.15, 1.75, 10.433], [-6.161, 1.763, 10.477], [-6.071, -0.072, 11.89], [-3.23, 0.063, 11.965], [-5.176, -4.142, 12.565], [-1.627, 2.583, 12.776], [-4.368, 4.355, 12.78], [-2.241, 6.459, 13.012], [-5.167, 1.737, 13.764], [-4.719, -1.651, 13.916], [-6.185, -4.45, 14.464], [-3.258, 4.366, 15.62], [-2.43, 0.415, 15.689], [-0.902, 2.799, 15.669], [-1.627, 6.795, 15.695], [-5.071, -4.197, 16.905], [-5.902, -0.197, 16.922], [-3.564, -1.812, 16.957], [-4.294, 2.129, 16.957], [-4.232, 4.236, 18.347], [-3.47, 0.23, 18.336], [-2.621, 6.563, 18.381], [-1.876, 2.668, 18.412], [-4.542, -2.083, 19.68], [-5.249, 2.033, 19.78], [-6.103, -4.42, 19.738], [-6.849, -0.371, 19.773]]}}], "notes_on_the_results": {"notes": ["the chemical potentials given are in the middle of the range that the two crystals allow; the search could add or remove atoms at those, as if from a reservoir, and the interface energy includes what that gained; had the two crystals been their only source, with pure elements left over, the same cells would give about 1.4 J/m², or less if those elements reacted in turn"]}, "run_times": ["structure search with the learned potential PET-MAD, 2 runs (155 to 190 atoms): 1,111 to 1,491 s each on 16 vCPUs (AMD EPYC).", "r²SCAN relaxation in our DFT code, 2 runs (155 to 190 atoms): 76 to 253 s each on 16 vCPUs (AMD EPYC, Intel Xeon).", "r²SCAN single point in our DFT code (190 atoms): 1,709 s on 16 vCPUs (AMD EPYC).", "r²SCAN single point in our DFT code (155 atoms): 168 s on 16 vCPUs (Intel Xeon)."]}